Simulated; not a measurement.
{"formula": "PtSe2", "space_group": "P-3m1", "property": "one free layer's structure and bands, and the energy to peel it off the crystal", "method": {"name": "r²SCAN+rVV10, with HSE06 for the gap that is marked so", "program": "dft", "known_error": "In our tests its exfoliation energies lay within the wide scatter of measurements for three crystals and 35% under the one measurement for a fourth, the gaps of 11 monolayers were on average a fifth narrower than tunnelling spectra give on a substrate (which itself narrows them), and the ionisation energies of three dichalcogenides were within 0.15 eV of the usual values on a substrate, so that with the narrow gaps their affinities came out 0.4 to 0.6 eV too large, while wide-gap BN's ionisation energy was 1.5 eV too small. Those tests were all without HSE06."}, "notes": ["Here k is in the reciprocal vectors of the layer's cell.", "The layer's other figures leave out spin–orbit coupling.", "The shortest contact between the crystal's layers is Se–Se.", "The layer was relaxed with about 14 Å of vacuum between its images, keeping its symmetry, and wasn't tested for distortions or unstable vibrations. Its cell is converged to about 0.3% by its stress, with any steps made between relaxations in fixed cells.", "The space group and the ground state are the bulk crystal's, as are the sizes of the errors in the later notes, though their warnings about the method hold for the layer too."], "caution": "Some of these results are doubtful; see the notes after them.", "values": {"exfoliation_energy_meV_per_Å2": 21.9, "exfoliation_energy_meV_per_atom": 88, "layer_band_gap_eV": 1.57, "layer_gap_is_direct": false, "layer_least_direct_gap_eV": 1.8, "layer_valence_top_at": "a point near k = (0.06, 0.03)", "layer_conduction_bottom_at": "a point 0.5 of the way from Γ to M", "layer_band_gap_hse06_eV": 1.93, "layer_band_gap_with_spin_orbit_eV": 1.39, "layer_ionisation_energy_eV": 5.96, "layer_electron_affinity_eV": 4.39, "layer_magnetic_order": "none", "layer_thickness_between_outermost_nuclei_Å": 2.65, "layer_strain_when_freed_percent": -1.2, "layer_spacing_in_the_crystal_Å": 5.27, "shortest_contact_between_layers_Å": 3.43}, "structure": {"free_layer": {"layer_group_in_its_standard_setting": "p-3m1", "cell": {"a": 3.684, "b": 3.684, "gamma": 120.0}, "columns": ["element", "x", "y", "height_Å"], "atoms": [["Pt", 0.0, 0.0, 0.0], ["Se", 0.3333, 0.6667, -1.325], ["Se", 0.6667, 0.3333, 1.325]], "relaxed_in": "r²SCAN+rVV10"}, "bulk_crystal": {"cell": {"a": 3.729, "c": 5.271}, "sites": [["Pt", "1a", 0, 0, 0], ["Se", "2d", "1/3", "2/3", 0.2464]], "relaxed_in": "r²SCAN+rVV10", "starting_structure": "a measured one from the Crystallography Open Database"}}, "ground_state": {"method": "r²SCAN+rVV10", "program": "dft", "energy_above_hull_meV_per_atom": 0, "magnetic_order": "none"}, "notes_on_the_results": {"notes": ["Where the edges lie is less sure than the gap, since other valleys may come close.", "In HSE06, by the DFT code, at the same positions and without spin–orbit coupling, the layer's gap is 1.93 eV, indirect by 0.34 eV. The crystal's gap in HSE06 is zero.", "In the DFT code's r²SCAN+rVV10, the layer's gap is 1.39 eV with spin–orbit coupling and 1.57 eV without."]}, "run_times": {"this_property": ["r²SCAN+rVV10 single point, 7 runs (3 atoms): from 4 s (36 k-points, cell with vacuum) to 36 s (2,925 k-points) on 4 vCPUs (AMD EPYC), summing to 97 s.", "r²SCAN+rVV10 single point (3 atoms, 2,925 k-points): 20 s on 16 vCPUs (AMD EPYC).", "r²SCAN+rVV10 relaxation in a fixed cell, 3 runs (3 atoms, 225 k-points, cell with vacuum): from 17 s (3 steps) to 55 s (5 steps) on 4 vCPUs, summing to 98 s.", "r²SCAN+rVV10 single point with band energies, 12 runs (3 atoms, 36 k-points, cell with vacuum): from 4 s (bands at 15 k-points) to 12 s (bands at 26 k-points) on 4 vCPUs, summing to 75 s.", "HSE06 single point with band energies, 2 runs (3 atoms): 29 s (245 k-points, bands at 4 k-points) and 46 s (72 k-points, bands at 7 k-points, cell with vacuum) on 16 vCPUs.", "HSE06 single point (3 atoms, 245 k-points): 14 s on 16 vCPUs (AMD EPYC).", "r²SCAN+rVV10+SOC single point with band energies (3 atoms, 36 k-points, bands at 15 k-points, cell with vacuum): 23 s on 4 vCPUs (AMD EPYC).", "r²SCAN+rVV10+SOC single point with band energies (3 atoms, 36 k-points, with a search for the band edges, cell with vacuum): 22 s on 16 vCPUs (Intel Xeon).", "Together these used 54 vCPU-minutes."]}}